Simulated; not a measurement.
{"material": "HfSi₂ on AlP(001)", "family": "semiconductors under one contact", "design": {"semiconductor": "AlP", "face": "(001)", "contact": "HfSi2"}, "name": "HfSi₂ on AlP(001)", "semiconductor": "AlP", "semiconductor_face": "(001)", "contact": "HfSi2", "contact_structure": "C49", "contact_space_group": "Cmcm", "spin": "none, so any magnetic order is left out", "terminating_element": null, "segregated_element": null, "method": "Periodic cells of alternating semiconductor and contact, each with two interfaces and its own orientation of the contact, which takes the strain. The learned potential PET-MAD chose each cell's endings and arrangement. Our DFT code then relaxed all but the semiconductor's middle in r²SCAN (PAW, 480 eV). A barrier joins r²SCAN's Fermi level to the bulk's HSE06 band edges through the electrostatic potential in that middle, with spin–orbit coupling in the valence edge. It and the interface energy are means of the cell's two interfaces. The interface energy is against the bulk semiconductor and the strained contact, whose strain energy is the learned potential's, at the chemical potentials given, which are in the middle of any range that is left free, and against the pure element for any added atoms. That with no reservoir has each cell at the potentials that favour it least, of those that the two crystals allow. A relaxation has settled once its forces are under 0.12 eV/Å and the next step promises under 0.03 eV, or once they are under 0.35 eV/Å and two steps have gained under 0.03 eV.", "check_against_measurements": {"summary": "The calculated electron barriers were compared with 84 published values, for cleanly laid metals and a few silicides on 16 semiconductors, and their difference between two semiconductors under one contact was 0.42 eV off (root mean square), or 0.38 eV without two partly finished cases. Diamond, SiC, GaN and ZnO were then set aside, as their barriers had been 0.6 to 1.2 eV off in separate checks of changing the contact, and on the other eleven it was 0.30 eV off, against 0.58 eV for predicting none, with barriers that were 0.16 eV too low on average, and nearly 0.4 eV on ZnS, ZnTe and CdTe. The difference between two contacts on one III–V crystal was worse than predicting none, and so was that between two nitrides or other such compounds on Si or Ge. On Ge, counting a later comparison, six of the seven contacts that were calculated under 0.35 eV measure 0.49 to 0.60. The ordered alloys, InAs, GaSb, AlSb, AlP, BP, BAs, BeTe, CdSe, the polar faces of CdS, compound contacts on any of these but Si and Ge, hole barriers, interface energies and the effect of changing the face are unchecked.", "properties": {"electron barrier": {"bar": "missed, with an error in a change of 0.42 eV, against a bar of 0.40 and 1.50 for predicting no change, once two partly finished cases are counted", "least_change_taken_as_resolved": "0.45 eV"}}, "failed": {"a barrier's change between two contacts on one III–V crystal": "an error in a change of 0.22 eV, against a bar of 0.40 and 0.17 for predicting no change", "a barrier's change between two nitrides or other such compounds on Si or Ge": "an error in a change of 0.36 eV, against a bar of 0.40 and 0.26 for predicting no change"}}, "notes": ["every interface is clean and at 0 K; the search lets the outer 3 to 4 Å of each crystal mix, which for a reactive metal can take up most or all of the contact, as that may be only 11 Å thick", "the search is short and can miss the lowest arrangement, and the barriers have no image lowering or band bending", "the k-mesh is shifted to leave out the zone's centre, so states at a band's very edge aren't sampled; a negative barrier means that the Fermi level lies in the band, and its size is rough", "VASP supplied the band edges' small steps from the k-mesh to the true extrema, and the spin–orbit shift"], "caution": "Some of these results are doubtful; see the notes after them.", "electron_barrier_eV": 0.58, "hole_barrier_eV": 1.67, "hse06_band_gap_eV": 2.26, "interface_energy_J_per_m2": 0.44, "interface_energy_with_no_reservoir_J_per_m2": 1.42, "values_are": "means over the cells", "cells_without_a_result": 0, "barrier_standard_error_eV": 0.25, "barrier_standard_error_is": "from the difference between a cell's two interfaces", "chemical_potentials_against_the_elements_eV": {"Al": -0.75, "P": -0.75, "Hf": -0.84, "Si": -0.42}, "cells": [{"contact_face": "(010)", "contact_strains_percent": [-5.0, -5.3], "area_angstrom2": 59.9, "formula": "Al32Hf20P37Si31", "electron_barrier_eV": 0.89, "hole_barrier_eV": 1.37, "interface_energy_J_per_m2": 0.09, "rough_electron_barriers_at_the_semiconductors_upper_and_lower_faces_from_the_field_in_its_middle_eV": [0.96, 0.82], "k_mesh": [4, 4, 1], "largest_force_eV_per_angstrom": 0.09, "relaxation_settled": true, "thickest_mixed_layer_angstrom": 0.0, "contact_atoms": 51, "contact_atoms_over_3.6_angstrom_from_the_semiconductors": 26, "structure_from_the_learned_potential": {"lattice_angstrom": [[7.738, 0.0, 0.0], [0.0, 7.738, 0.0], [2.854, -2.352, 36.909]], "species": ["Si", "Si", "Si", "Si", "Si", "Si", "Si", "Si", "Si", "Si", "Hf", "Hf", "Hf", "Hf", "Hf", "P", "P", "P", "P", "P", "Al", "Al", "Al", "Al", "P", "P", "P", "P", "Al", "Al", "Al", "Al", "P", "P", "P", "P", "Al", "Al", "Al", "Al", "P", "P", "P", "P", "Al", "Al", "Al", "Al", "P", "P", "P", "P", "Al", "Al", "Al", "Al", "P", "P", "P", "P", "Al", "Al", "Al", "Al", "P", "P", "P", "P", "Al", "Al", "Al", "Al", "P", "P", "P", "P", "Al", "Al", "Al", "Al", "P", "P", "P", "P", "Si", "Hf", "Hf", "Hf", "Hf", "Hf", "Si", "Si", "Si", "Si", "Si", "Si", "Si", "Si", "Si", "Si", "Hf", "Hf", "Hf", "Hf", "Hf", "Si", "Si", "Si", "Si", "Si", "Si", "Si", "Si", "Si", "Si", "Hf", "Hf", "Hf", "Hf", "Hf"], "cartesian_positions_angstrom": [[0.0, 5.807, -13.963], [6.974, 3.477, -13.942], [0.767, 0.396, -13.941], [6.191, 1.155, -13.936], [1.548, 2.719, -13.937], [2.327, 5.038, -13.942], [3.87, 1.936, -13.94], [5.413, 6.574, -13.941], [3.098, 7.357, -13.945], [4.642, 4.256, -13.947], [6.2, 5.005, -11.814], [1.542, 6.601, -11.812], [3.085, 3.498, -11.776], [4.657, 0.371, -11.774], [0.001, 1.935, -11.684], [2.356, 1.186, -10.859], [5.384, 2.685, -10.855], [0.768, 4.357, -10.762], [6.974, 7.253, -10.764], [3.868, 5.804, -10.536], [5.727, 6.116, -8.947], [2.015, 5.494, -8.944], [1.348, 1.755, -8.806], [6.394, 2.113, -8.806], [5.926, 4.099, -7.576], [1.814, 7.511, -7.574], [2.047, 3.661, -7.503], [5.689, 0.211, -7.503], [3.984, 3.862, -6.168], [3.756, 0.006, -6.167], [0.074, 3.899, -6.157], [-0.074, -0.029, -6.157], [3.869, 5.804, -4.788], [3.869, 1.935, -4.788], [0.0, 5.804, -4.788], [0.0, 1.935, -4.788], [5.804, 1.935, -3.42], [5.804, 5.804, -3.42], [1.935, 1.935, -3.42], [1.935, 5.804, -3.42], [5.804, 3.869, -2.052], [5.804, 0.0, -2.052], [1.935, 3.869, -2.052], [1.935, 0.0, -2.052], [0.0, 0.0, -0.684], [0.0, 3.869, -0.684], [3.869, 0.0, -0.684], [3.869, 3.869, -0.684], [0.0, 1.935, 0.684], [0.0, 5.804, 0.684], [3.869, 1.935, 0.684], [3.869, 5.804, 0.684], [1.935, 5.804, 2.052], [1.935, 1.935, 2.052], [5.804, 5.804, 2.052], [5.804, 1.935, 2.052], [1.935, 0.0, 3.42], [1.935, 3.869, 3.42], [5.804, 0.0, 3.42], [5.804, 3.869, 3.42], [3.869, 3.869, 4.788], [3.869, 0.0, 4.788], [7.738, 3.869, 4.788], [7.738, 0.0, 4.788], [3.867, 5.807, 6.178], [3.876, 1.93, 6.125], [7.737, 5.805, 6.157], [7.732, 1.934, 6.186], [1.974, 1.875, 7.51], [1.918, 5.709, 7.542], [5.817, 5.923, 7.541], [5.765, 1.974, 7.543], [5.943, 3.972, 8.855], [1.779, 7.659, 8.863], [2.111, 3.76, 8.937], [5.646, 0.086, 8.99], [0.107, 3.31, 10.14], [7.661, 0.611, 10.233], [4.106, 3.968, 10.298], [3.602, 7.674, 10.324], [3.671, 5.778, 11.894], [5.086, 2.646, 12.094], [2.192, 1.142, 12.102], [0.524, 4.282, 12.215], [6.702, 7.275, 12.268], [7.513, 1.927, 13.011], [1.346, 6.566, 13.106], [5.929, 4.951, 13.146], [2.84, 3.443, 13.162], [4.391, 0.371, 13.187], [0.537, 0.358, 15.258], [7.501, 5.773, 15.277], [5.958, 1.14, 15.282], [2.078, 5.0, 15.294], [1.301, 2.668, 15.295], [5.177, 6.54, 15.292], [6.719, 3.448, 15.295], [2.853, 7.313, 15.301], [4.394, 4.225, 15.303], [3.626, 1.906, 15.321], [2.081, 1.128, 17.458], [5.182, 2.678, 17.462], [3.627, 5.77, 17.458], [0.531, 4.221, 17.45], [6.732, 7.322, 17.426], [2.853, 3.45, 18.361], [5.951, 5.007, 18.352], [4.412, 0.354, 18.346], [1.302, 6.545, 18.352], [7.502, 1.899, 18.362], [1.307, 2.68, 19.91], [4.402, 4.233, 19.902], [2.856, 7.325, 19.889], [7.494, 5.78, 19.903], [5.952, 1.129, 19.903], [2.079, 5.007, 20.808], [5.172, 6.554, 20.818], [3.63, 1.904, 20.807], [0.536, 0.355, 20.817], [6.722, 3.455, 20.807]]}, "structure_relaxed_in_r2scan": {"lattice_angstrom": [[7.738, 0.0, 0.0], [0.0, 7.738, 0.0], [2.859, -2.352, 36.916]], "species": ["Si", "Si", "Si", "Si", "Si", "Si", "Si", "Si", "Si", "Si", "Hf", "Hf", "Hf", "Hf", "Hf", "P", "P", "P", "P", "P", "Al", "Al", "Al", "Al", "P", "P", "P", "P", "Al", "Al", "Al", "Al", "P", "P", "P", "P", "Al", "Al", "Al", "Al", "P", "P", "P", "P", "Al", "Al", "Al", "Al", "P", "P", "P", "P", "Al", "Al", "Al", "Al", "P", "P", "P", "P", "Al", "Al", "Al", "Al", "P", "P", "P", "P", "Al", "Al", "Al", "Al", "P", "P", "P", "P", "Al", "Al", "Al", "Al", "P", "P", "P", "P", "Si", "Hf", "Hf", "Hf", "Hf", "Hf", "Si", "Si", "Si", "Si", "Si", "Si", "Si", "Si", "Si", "Si", "Hf", "Hf", "Hf", "Hf", "Hf", "Si", "Si", "Si", "Si", "Si", "Si", "Si", "Si", "Si", "Si", "Hf", "Hf", "Hf", "Hf", "Hf"], "cartesian_positions_angstrom": [[0.001, 5.807, -13.974], [6.976, 3.474, -13.949], [0.765, 0.402, -13.949], [6.188, 1.158, -13.955], [1.553, 2.718, -13.954], [2.331, 5.042, -13.951], [3.87, 1.938, -13.956], [5.41, 6.573, -13.952], [3.095, 7.357, -13.967], [4.646, 4.257, -13.968], [6.21, 4.998, -11.828], [1.531, 6.617, -11.827], [3.105, 3.498, -11.787], [4.635, 0.378, -11.787], [0.002, 1.938, -11.716], [2.344, 1.213, -10.854], [5.398, 2.663, -10.855], [0.794, 4.37, -10.771], [6.947, 7.244, -10.772], [3.87, 5.807, -10.498], [5.735, 6.126, -8.938], [2.005, 5.489, -8.939], [1.366, 1.754, -8.808], [6.374, 2.121, -8.808], [5.927, 4.104, -7.574], [1.812, 7.509, -7.573], [2.043, 3.664, -7.497], [5.696, 0.211, -7.497], [3.986, 3.862, -6.171], [3.753, 0.007, -6.171], [0.074, 3.903, -6.156], [-0.075, -0.033, -6.155], [3.869, 5.804, -4.788], [3.869, 1.935, -4.788], [0.0, 5.804, -4.788], [0.0, 1.935, -4.788], [5.804, 1.935, -3.42], [5.804, 5.804, -3.42], [1.935, 1.935, -3.42], [1.935, 5.804, -3.42], [5.804, 3.869, -2.052], [5.804, 0.0, -2.052], [1.935, 3.869, -2.052], [1.935, 0.0, -2.052], [0.0, 0.0, -0.684], [0.0, 3.869, -0.684], [3.869, 0.0, -0.684], [3.869, 3.869, -0.684], [0.0, 1.935, 0.684], [0.0, 5.804, 0.684], [3.869, 1.935, 0.684], [3.869, 5.804, 0.684], [1.935, 5.804, 2.052], [1.935, 1.935, 2.052], [5.804, 5.804, 2.052], [5.804, 1.935, 2.052], [1.935, 0.0, 3.42], [1.935, 3.869, 3.42], [5.804, 0.0, 3.42], [5.804, 3.869, 3.42], [3.869, 3.869, 4.788], [3.869, 0.0, 4.788], [7.738, 3.869, 4.788], [7.738, 0.0, 4.788], [3.861, 5.806, 6.179], [3.872, 1.931, 6.121], [7.724, 5.804, 6.16], [7.722, 1.934, 6.19], [1.972, 1.872, 7.506], [1.91, 5.7, 7.542], [5.803, 5.924, 7.555], [5.749, 1.977, 7.548], [5.95, 3.967, 8.856], [1.736, 7.656, 8.845], [2.123, 3.753, 8.936], [5.598, 0.097, 9.001], [0.121, 3.311, 10.14], [7.633, 0.599, 10.236], [4.12, 3.962, 10.292], [3.534, 7.666, 10.304], [3.698, 5.782, 11.848], [5.076, 2.692, 12.118], [2.207, 1.118, 12.101], [0.523, 4.276, 12.206], [6.743, 7.289, 12.272], [7.515, 1.944, 13.032], [1.362, 6.54, 13.129], [5.946, 4.979, 13.166], [2.83, 3.444, 13.175], [4.408, 0.394, 13.204], [0.544, 0.361, 15.263], [7.514, 5.782, 15.295], [5.968, 1.148, 15.297], [2.09, 5.008, 15.319], [1.307, 2.676, 15.312], [5.186, 6.55, 15.312], [6.724, 3.459, 15.305], [2.864, 7.318, 15.317], [4.399, 4.235, 15.324], [3.631, 1.913, 15.337], [2.08, 1.134, 17.48], [5.191, 2.684, 17.479], [3.632, 5.778, 17.489], [0.535, 4.224, 17.476], [6.735, 7.329, 17.462], [2.861, 3.453, 18.363], [5.957, 5.008, 18.366], [4.411, 0.364, 18.359], [1.307, 6.547, 18.364], [7.504, 1.907, 18.373], [1.315, 2.683, 19.9], [4.408, 4.229, 19.895], [2.86, 7.326, 19.886], [7.5, 5.779, 19.9], [5.957, 1.131, 19.898], [2.086, 5.008, 20.792], [5.178, 6.555, 20.79], [3.635, 1.903, 20.792], [0.541, 0.356, 20.789], [6.728, 3.456, 20.785]]}}, {"contact_face": "(110)", "contact_strains_percent": [6.2, 2.9], "area_angstrom2": 59.9, "formula": "Al32Hf18P36Si24", "electron_barrier_eV": 0.27, "hole_barrier_eV": 1.99, "interface_energy_J_per_m2": 0.67, "rough_electron_barriers_at_the_semiconductors_upper_and_lower_faces_from_the_field_in_its_middle_eV": [0.68, -0.15], "k_mesh": [4, 4, 1], "largest_force_eV_per_angstrom": 0.092, "relaxation_settled": true, "thickest_mixed_layer_angstrom": 0.3, "contact_atoms": 42, "contact_atoms_over_3.6_angstrom_from_the_semiconductors": 23, "structure_from_the_learned_potential": {"lattice_angstrom": [[7.738, 0.0, 0.0], [0.0, 7.738, 0.0], [-0.097, -4.018, 35.533]], "species": ["Si", "Si", "Si", "Si", "Si", "Si", "Si", "Si", "Hf", "Hf", "Hf", "Hf", "P", "P", "P", "P", "Hf", "Hf", "Al", "Al", "Al", "Al", "P", "P", "P", "P", "Al", "Al", "Al", "Al", "P", "P", "P", "P", "Al", "Al", "Al", "Al", "P", "P", "P", "P", "Al", "Al", "Al", "Al", "P", "P", "P", "P", "Al", "Al", "Al", "Al", "P", "P", "P", "P", "Al", "Al", "Al", "Al", "P", "P", "P", "P", "Al", "Al", "Al", "Al", "P", "P", "P", "P", "Al", "Al", "Al", "Al", "P", "P", "P", "P", "Hf", "Hf", "Hf", "Hf", "Si", "Si", "Si", "Si", "Si", "Si", "Si", "Si", "Hf", "Hf", "Hf", "Hf", "Si", "Si", "Si", "Si", "Si", "Si", "Si", "Si", "Hf", "Hf", "Hf", "Hf"], "cartesian_positions_angstrom": [[5.893, 4.147, -14.709], [2.044, 4.162, -14.686], [3.971, 1.373, -14.098], [7.832, 1.368, -14.095], [2.036, 7.642, -13.855], [5.903, 7.611, -13.772], [7.826, 4.505, -13.139], [3.994, 4.507, -13.096], [5.895, 2.444, -12.504], [2.037, 2.449, -12.516], [0.187, 7.176, -12.016], [3.883, 7.193, -12.002], [2.065, 5.761, -10.833], [5.882, 6.13, -10.764], [7.834, 1.651, -10.536], [3.89, 1.663, -10.521], [7.669, 4.312, -10.565], [4.168, 4.319, -10.478], [5.863, 1.884, -9.118], [1.98, 1.845, -9.032], [1.385, 5.82, -8.571], [6.414, 5.904, -8.503], [5.729, 3.808, -7.644], [1.956, 3.763, -7.577], [1.956, 0.058, -7.488], [5.83, 0.152, -7.471], [3.855, 3.847, -6.141], [3.888, 0.01, -6.129], [-0.017, 3.835, -6.183], [0.023, 0.039, -6.116], [3.869, 5.804, -4.788], [3.869, 1.935, -4.788], [0.0, 5.804, -4.788], [0.0, 1.935, -4.788], [5.804, 1.935, -3.42], [5.804, 5.804, -3.42], [1.935, 1.935, -3.42], [1.935, 5.804, -3.42], [5.804, 3.869, -2.052], [5.804, 0.0, -2.052], [1.935, 3.869, -2.052], [1.935, 0.0, -2.052], [0.0, 0.0, -0.684], [0.0, 3.869, -0.684], [3.869, 0.0, -0.684], [3.869, 3.869, -0.684], [0.0, 1.935, 0.684], [0.0, 5.804, 0.684], [3.869, 1.935, 0.684], [3.869, 5.804, 0.684], [1.935, 5.804, 2.052], [1.935, 1.935, 2.052], [5.804, 5.804, 2.052], [5.804, 1.935, 2.052], [1.935, 0.0, 3.42], [1.935, 3.869, 3.42], [5.804, 0.0, 3.42], [5.804, 3.869, 3.42], [3.869, 3.869, 4.788], [3.869, 0.0, 4.788], [7.738, 3.869, 4.788], [7.738, 0.0, 4.788], [3.869, 5.818, 6.144], [3.869, 1.918, 6.196], [7.738, 5.818, 6.142], [7.738, 1.918, 6.193], [1.934, 5.844, 7.484], [5.804, 5.844, 7.484], [1.933, 1.884, 7.568], [5.805, 1.884, 7.568], [5.804, 3.909, 8.818], [1.936, 3.909, 8.818], [5.802, 7.679, 8.998], [1.935, 7.678, 8.998], [3.871, 4.004, 10.148], [0.001, 4.003, 10.148], [3.869, 7.636, 10.377], [0.0, 7.636, 10.376], [-0.0, 2.082, 11.486], [3.869, 2.082, 11.486], [0.001, 5.615, 11.953], [3.87, 5.615, 11.954], [5.805, 3.638, 12.736], [1.935, 3.638, 12.736], [3.87, 0.529, 13.514], [0.0, 0.529, 13.514], [5.802, 6.238, 13.928], [1.933, 6.238, 13.93], [3.87, 3.276, 14.621], [0.0, 3.276, 14.622], [5.806, 1.788, 14.9], [1.936, 1.79, 14.898], [3.873, 6.585, 15.617], [0.002, 6.585, 15.616], [1.936, 4.516, 16.115], [5.804, 4.517, 16.112], [0.005, 1.398, 16.841], [3.867, 1.398, 16.841], [1.932, 7.068, 17.346], [5.804, 7.063, 17.349], [0.001, 4.124, 18.028], [3.87, 4.124, 18.03], [1.939, 2.644, 18.374], [5.806, 2.645, 18.354], [0.002, 7.452, 19.04], [3.876, 7.453, 19.038], [1.937, 5.4, 19.515], [5.806, 5.376, 19.523], [-0.018, 2.258, 20.268], [3.894, 2.253, 20.276]]}, "structure_relaxed_in_r2scan": {"lattice_angstrom": [[7.738, 0.0, 0.0], [0.0, 7.738, 0.0], [0.001, -3.667, 35.81]], "species": ["Si", "Si", "Si", "Si", "Si", "Si", "Si", "Si", "Hf", "Hf", "Hf", "Hf", "P", "P", "P", "P", "Hf", "Hf", "Al", "Al", "Al", "Al", "P", "P", "P", "P", "Al", "Al", "Al", "Al", "P", "P", "P", "P", "Al", "Al", "Al", "Al", "P", "P", "P", "P", "Al", "Al", "Al", "Al", "P", "P", "P", "P", "Al", "Al", "Al", "Al", "P", "P", "P", "P", "Al", "Al", "Al", "Al", "P", "P", "P", "P", "Al", "Al", "Al", "Al", "P", "P", "P", "P", "Al", "Al", "Al", "Al", "P", "P", "P", "P", "Hf", "Hf", "Hf", "Hf", "Si", "Si", "Si", "Si", "Si", "Si", "Si", "Si", "Hf", "Hf", "Hf", "Hf", "Si", "Si", "Si", "Si", "Si", "Si", "Si", "Si", "Hf", "Hf", "Hf", "Hf"], "cartesian_positions_angstrom": [[5.792, 4.197, -14.722], [1.942, 4.194, -14.728], [3.867, 1.387, -14.137], [7.737, 1.385, -14.126], [1.932, 7.676, -13.798], [5.799, 7.681, -13.815], [7.738, 4.528, -13.165], [3.863, 4.536, -13.133], [5.793, 2.486, -12.583], [1.945, 2.486, -12.581], [-0.025, 7.217, -11.998], [3.883, 7.235, -11.987], [1.952, 6.025, -10.778], [5.774, 5.944, -10.8], [7.728, 1.688, -10.541], [3.871, 1.701, -10.533], [7.771, 4.344, -10.594], [3.819, 4.353, -10.548], [5.802, 1.859, -9.118], [1.929, 1.865, -9.132], [1.363, 5.893, -8.526], [6.376, 5.875, -8.542], [5.778, 3.776, -7.612], [1.97, 3.783, -7.622], [1.926, 0.136, -7.479], [5.804, 0.115, -7.49], [3.874, 3.844, -6.176], [3.866, 0.01, -6.148], [0.002, 3.82, -6.198], [-0.004, 0.047, -6.133], [3.869, 5.804, -4.788], [3.869, 1.935, -4.788], [0.0, 5.804, -4.788], [0.0, 1.935, -4.788], [5.804, 1.935, -3.42], [5.804, 5.804, -3.42], [1.935, 1.935, -3.42], [1.935, 5.804, -3.42], [5.804, 3.869, -2.052], [5.804, 0.0, -2.052], [1.935, 3.869, -2.052], [1.935, 0.0, -2.052], [0.0, 0.0, -0.684], [0.0, 3.869, -0.684], [3.869, 0.0, -0.684], [3.869, 3.869, -0.684], [0.0, 1.935, 0.684], [0.0, 5.804, 0.684], [3.869, 1.935, 0.684], [3.869, 5.804, 0.684], [1.935, 5.804, 2.052], [1.935, 1.935, 2.052], [5.804, 5.804, 2.052], [5.804, 1.935, 2.052], [1.935, 0.0, 3.42], [1.935, 3.869, 3.42], [5.804, 0.0, 3.42], [5.804, 3.869, 3.42], [3.869, 3.869, 4.788], [3.869, 0.0, 4.788], [7.738, 3.869, 4.788], [7.738, 0.0, 4.788], [3.869, 5.832, 6.151], [3.869, 1.904, 6.16], [7.738, 5.832, 6.152], [7.737, 1.904, 6.162], [1.935, 5.861, 7.529], [5.803, 5.861, 7.53], [1.934, 1.876, 7.545], [5.803, 1.876, 7.546], [5.804, 3.877, 8.764], [1.934, 3.876, 8.763], [5.804, 7.727, 9.04], [1.934, 7.728, 9.039], [3.868, 3.97, 10.1], [-0.0, 3.97, 10.101], [3.868, 7.69, 10.484], [-0.0, 7.689, 10.484], [-0.0, 2.195, 11.612], [3.869, 2.196, 11.612], [-0.0, 5.585, 11.796], [3.868, 5.584, 11.794], [5.803, 3.969, 12.852], [1.934, 3.968, 12.853], [3.868, 0.987, 13.812], [-0.001, 0.986, 13.813], [5.802, 6.648, 14.105], [1.934, 6.648, 14.105], [3.868, 3.66, 14.816], [-0.001, 3.659, 14.816], [5.802, 2.256, 15.144], [1.934, 2.256, 15.146], [3.868, 6.945, 15.777], [-0.001, 6.942, 15.777], [1.934, 4.907, 16.324], [5.803, 4.906, 16.324], [-0.005, 1.793, 17.099], [3.871, 1.794, 17.098], [1.932, 7.458, 17.582], [5.804, 7.459, 17.582], [-0.001, 4.492, 18.25], [3.868, 4.495, 18.251], [1.933, 3.05, 18.607], [5.803, 3.051, 18.614], [-0.001, 7.823, 19.262], [3.867, 7.826, 19.266], [1.933, 5.76, 19.785], [5.804, 5.766, 19.783], [0.005, 2.647, 20.549], [3.86, 2.651, 20.549]]}}, {"contact_face": "(010)", "contact_strains_percent": [6.2, 5.9], "area_angstrom2": 59.9, "formula": "Al32Hf20P36Si32", "electron_barrier_eV": 0.6, "hole_barrier_eV": 1.66, "interface_energy_J_per_m2": 0.55, "rough_electron_barriers_at_the_semiconductors_upper_and_lower_faces_from_the_field_in_its_middle_eV": [1.21, -0.02], "k_mesh": [4, 4, 1], "largest_force_eV_per_angstrom": 0.049, "relaxation_settled": true, "thickest_mixed_layer_angstrom": 0.0, "contact_atoms": 52, "contact_atoms_over_3.6_angstrom_from_the_semiconductors": 40, "structure_from_the_learned_potential": {"lattice_angstrom": [[7.738, 0.0, 0.0], [0.0, 7.738, 0.0], [0.005, -1.96, 38.743]], "species": ["Si", "Si", "Si", "Si", "Si", "Si", "Si", "Si", "Hf", "Hf", "Hf", "Hf", "P", "P", "P", "P", "Al", "Al", "Al", "Al", "P", "P", "P", "P", "Al", "Al", "Al", "Al", "P", "P", "P", "P", "Al", "Al", "Al", "Al", "P", "P", "P", "P", "Al", "Al", "Al", "Al", "P", "P", "P", "P", "Al", "Al", "Al", "Al", "P", "P", "P", "P", "Al", "Al", "Al", "Al", "P", "P", "P", "P", "Al", "Al", "Al", "Al", "P", "P", "P", "P", "Al", "Al", "Al", "Al", "P", "P", "P", "P", "Hf", "Hf", "Hf", "Hf", "Si", "Si", "Si", "Si", "Si", "Si", "Si", "Si", "Hf", "Hf", "Hf", "Hf", "Si", "Si", "Si", "Si", "Si", "Si", "Si", "Si", "Hf", "Hf", "Hf", "Hf", "Si", "Si", "Si", "Si", "Si", "Si", "Si", "Si", "Hf", "Hf", "Hf", "Hf"], "cartesian_positions_angstrom": [[3.867, 3.89, -13.436], [-0.002, 3.89, -13.436], [3.867, 7.759, -13.436], [-0.002, 7.759, -13.436], [1.929, 1.955, -13.43], [5.798, 5.824, -13.43], [1.929, 5.824, -13.43], [5.798, 1.955, -13.43], [1.934, 3.887, -11.428], [5.803, 7.756, -11.428], [1.934, 7.756, -11.428], [5.803, 3.887, -11.428], [0.0, 1.946, -10.402], [3.87, 1.946, -10.403], [3.87, 5.815, -10.402], [0.0, 5.815, -10.402], [1.936, 1.936, -8.881], [1.936, 5.805, -8.881], [5.806, 5.805, -8.881], [5.806, 1.936, -8.881], [5.805, 7.739, -7.527], [1.934, 7.739, -7.527], [1.935, 3.87, -7.527], [5.804, 3.87, -7.527], [3.87, 3.87, -6.14], [3.87, 0.0, -6.139], [0.0, 3.87, -6.139], [0.0, 0.0, -6.139], [3.869, 5.804, -4.788], [3.869, 1.935, -4.788], [0.0, 5.804, -4.788], [0.0, 1.935, -4.788], [5.804, 1.935, -3.42], [5.804, 5.804, -3.42], [1.935, 1.935, -3.42], [1.935, 5.804, -3.42], [5.804, 3.869, -2.052], [5.804, 0.0, -2.052], [1.935, 3.869, -2.052], [1.935, 0.0, -2.052], [0.0, 0.0, -0.684], [0.0, 3.869, -0.684], [3.869, 0.0, -0.684], [3.869, 3.869, -0.684], [0.0, 1.935, 0.684], [0.0, 5.804, 0.684], [3.869, 1.935, 0.684], [3.869, 5.804, 0.684], [1.935, 5.804, 2.052], [1.935, 1.935, 2.052], [5.804, 5.804, 2.052], [5.804, 1.935, 2.052], [1.935, 0.0, 3.42], [1.935, 3.869, 3.42], [5.804, 0.0, 3.42], [5.804, 3.869, 3.42], [3.869, 3.869, 4.788], [3.869, 0.0, 4.788], [7.738, 3.869, 4.788], [7.738, 0.0, 4.788], [3.869, 5.804, 6.155], [3.869, 1.934, 6.154], [7.738, 5.804, 6.154], [7.738, 1.935, 6.154], [5.804, 5.804, 7.535], [5.804, 1.934, 7.535], [1.935, 1.934, 7.535], [1.935, 5.804, 7.535], [5.804, 3.868, 8.899], [1.936, -0.001, 8.899], [1.936, 3.868, 8.899], [5.804, 7.738, 8.899], [3.87, 3.869, 10.285], [0.001, 3.869, 10.285], [3.87, -0.0, 10.285], [0.001, 7.738, 10.285], [3.864, 1.934, 11.662], [3.864, 5.803, 11.662], [7.733, 1.934, 11.662], [7.733, 5.803, 11.662], [5.796, 5.797, 13.478], [5.796, 1.928, 13.478], [1.927, 5.797, 13.478], [1.927, 1.928, 13.478], [3.862, 7.73, 14.138], [7.731, 7.73, 14.138], [7.731, 3.861, 14.138], [3.862, 3.861, 14.138], [5.797, 3.861, 15.629], [1.928, 7.73, 15.629], [5.797, 7.73, 15.629], [1.928, 3.861, 15.629], [3.862, 5.795, 16.311], [7.731, 5.795, 16.311], [7.731, 1.926, 16.311], [3.862, 1.926, 16.311], [5.795, 1.93, 18.345], [5.795, 5.799, 18.345], [1.925, 1.93, 18.345], [1.925, 5.799, 18.345], [3.866, 3.864, 18.377], [3.866, 7.733, 18.377], [7.736, 3.864, 18.377], [7.736, 7.733, 18.377], [5.8, 3.86, 20.407], [5.8, 7.73, 20.407], [1.931, 3.86, 20.407], [1.931, 7.73, 20.407], [3.867, 1.926, 21.089], [3.867, 5.795, 21.089], [7.736, 1.926, 21.089], [7.736, 5.795, 21.089], [5.803, 1.927, 22.587], [5.803, 5.796, 22.587], [1.934, 1.927, 22.587], [1.934, 5.796, 22.587], [3.869, 7.731, 23.248], [3.869, 3.862, 23.248], [7.738, 7.731, 23.248], [7.738, 3.862, 23.248]]}, "structure_relaxed_in_r2scan": {"lattice_angstrom": [[7.738, 0.0, 0.0], [0.0, 7.738, 0.0], [-0.002, -1.952, 38.809]], "species": ["Si", "Si", "Si", "Si", "Si", "Si", "Si", "Si", "Hf", "Hf", "Hf", "Hf", "P", "P", "P", "P", "Al", "Al", "Al", "Al", "P", "P", "P", "P", "Al", "Al", "Al", "Al", "P", "P", "P", "P", "Al", "Al", "Al", "Al", "P", "P", "P", "P", "Al", "Al", "Al", "Al", "P", "P", "P", "P", "Al", "Al", "Al", "Al", "P", "P", "P", "P", "Al", "Al", "Al", "Al", "P", "P", "P", "P", "Al", "Al", "Al", "Al", "P", "P", "P", "P", "Al", "Al", "Al", "Al", "P", "P", "P", "P", "Hf", "Hf", "Hf", "Hf", "Si", "Si", "Si", "Si", "Si", "Si", "Si", "Si", "Hf", "Hf", "Hf", "Hf", "Si", "Si", "Si", "Si", "Si", "Si", "Si", "Si", "Hf", "Hf", "Hf", "Hf", "Si", "Si", "Si", "Si", "Si", "Si", "Si", "Si", "Hf", "Hf", "Hf", "Hf"], "cartesian_positions_angstrom": [[3.867, 3.88, -13.482], [-0.002, 3.88, -13.482], [3.867, 7.749, -13.482], [-0.002, 7.749, -13.482], [1.932, 1.943, -13.48], [5.801, 5.812, -13.48], [1.932, 5.812, -13.48], [5.801, 1.943, -13.48], [1.932, 3.878, -11.502], [5.801, 7.747, -11.502], [1.932, 7.747, -11.502], [5.801, 3.878, -11.502], [-0.002, 1.942, -10.438], [3.867, 1.942, -10.438], [3.867, 5.811, -10.438], [-0.002, 5.811, -10.438], [1.933, 1.939, -8.914], [1.933, 5.808, -8.914], [5.802, 5.808, -8.914], [5.802, 1.939, -8.914], [5.803, 7.742, -7.536], [1.934, 7.742, -7.536], [1.934, 3.873, -7.536], [5.803, 3.873, -7.536], [3.868, 3.87, -6.155], [3.868, 0.0, -6.155], [-0.001, 3.87, -6.155], [-0.001, 0.0, -6.155], [3.869, 5.804, -4.788], [3.869, 1.935, -4.788], [0.0, 5.804, -4.788], [0.0, 1.935, -4.788], [5.804, 1.935, -3.42], [5.804, 5.804, -3.42], [1.935, 1.935, -3.42], [1.935, 5.804, -3.42], [5.804, 3.869, -2.052], [5.804, 0.0, -2.052], [1.935, 3.869, -2.052], [1.935, 0.0, -2.052], [0.0, 0.0, -0.684], [0.0, 3.869, -0.684], [3.869, 0.0, -0.684], [3.869, 3.869, -0.684], [0.0, 1.935, 0.684], [0.0, 5.804, 0.684], [3.869, 1.935, 0.684], [3.869, 5.804, 0.684], [1.935, 5.804, 2.052], [1.935, 1.935, 2.052], [5.804, 5.804, 2.052], [5.804, 1.935, 2.052], [1.935, 0.0, 3.42], [1.935, 3.869, 3.42], [5.804, 0.0, 3.42], [5.804, 3.869, 3.42], [3.869, 3.869, 4.788], [3.869, 0.0, 4.788], [7.738, 3.869, 4.788], [7.738, 0.0, 4.788], [3.868, 5.804, 6.158], [3.868, 1.934, 6.158], [7.737, 5.804, 6.158], [7.737, 1.934, 6.158], [5.803, 5.803, 7.542], [5.803, 1.934, 7.542], [1.933, 1.934, 7.542], [1.933, 5.803, 7.542], [5.802, 3.868, 8.913], [1.932, -0.001, 8.913], [1.932, 3.868, 8.913], [5.802, 7.738, 8.913], [3.867, 3.868, 10.299], [-0.002, 3.868, 10.299], [3.867, -0.002, 10.299], [-0.002, 7.737, 10.299], [3.866, 1.933, 11.667], [3.866, 5.802, 11.667], [7.735, 1.933, 11.667], [7.735, 5.802, 11.667], [5.8, 5.796, 13.47], [5.8, 1.927, 13.47], [1.931, 5.796, 13.47], [1.931, 1.927, 13.47], [3.865, 7.731, 14.071], [7.734, 7.731, 14.071], [7.734, 3.862, 14.071], [3.865, 3.862, 14.071], [5.799, 3.862, 15.662], [1.93, 7.731, 15.662], [5.799, 7.731, 15.662], [1.93, 3.862, 15.662], [3.864, 5.797, 16.264], [7.733, 5.797, 16.264], [7.733, 1.928, 16.264], [3.864, 1.928, 16.264], [5.798, 1.927, 18.333], [5.798, 5.796, 18.333], [1.929, 1.927, 18.333], [1.929, 5.796, 18.333], [3.865, 3.862, 18.342], [3.865, 7.731, 18.342], [7.734, 3.862, 18.342], [7.734, 7.731, 18.342], [5.8, 3.862, 20.385], [5.8, 7.731, 20.385], [1.93, 3.862, 20.385], [1.93, 7.731, 20.385], [3.865, 1.927, 21.06], [3.865, 5.796, 21.06], [7.734, 1.927, 21.06], [7.734, 5.796, 21.06], [5.799, 1.927, 22.619], [5.799, 5.796, 22.619], [1.93, 1.927, 22.619], [1.93, 5.796, 22.619], [3.865, 7.731, 23.257], [3.865, 3.862, 23.257], [7.734, 7.731, 23.257], [7.734, 3.862, 23.257]]}}], "notes_on_the_results": {"notes": ["in cells 1, 2 and 3 the two interfaces together are rich in the semiconductor's anions, as the search could choose among a face's endings and add atoms; a real contact with fewer to draw on could have another barrier", "at electron barriers under 0.04 eV the Fermi level is inside r²SCAN's own conduction band, whose electrons may hold the barrier up", "the search could add or remove atoms at the chemical potentials given, as if from a reservoir, and the interface energy includes what that gained; had the two crystals been their only source, with pure elements left over, the same cells would give 1.42 J/m², or less if those elements reacted in turn"]}, "run_times": ["structure search with the learned potential PET-MAD, 4 runs (110 to 153 atoms): 684 to 1,244 s each on 16 vCPUs (AMD EPYC).", "r²SCAN relaxation in our DFT code, 3 runs (110 to 120 atoms): 58 to 183 s each on 16 vCPUs (AMD EPYC, Intel Xeon).", "r²SCAN single point in our DFT code (120 atoms): 226 s on 16 vCPUs (AMD EPYC).", "r²SCAN single point in our DFT code, 2 runs (110 to 120 atoms): 104 to 123 s each on 16 vCPUs (AMD EPYC, Intel Xeon)."]}